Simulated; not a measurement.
{"subject": "A step of wet etching: the Si–H bond of Si(SiH₃)₃–H, attacked in water by H₂O₂ with NH₃, as an oxidant, with 3 further water molecules", "context": "The cluster is a free molecule that stands for one site of silicon, with no lattice to hold it. The etchant is met in the SC-1 clean. Clusters and etchants are crossed systematically, so this needn't be a workable etch, and one step's rate isn't a film's etch rate.", "cluster_smiles": "[SiH3][Si:1]([SiH3])([SiH3])[H:2]", "etchant_smiles": "[OH:3][OH:4].N", "numbered_atoms": "1 is the centre, 2 leaves it, and 3 or an atom like it attacks, and parts from 4. Protons on N, O, S and halogens are free to move, so the names are of the starting forms.", "total_charge": 0, "method": {"search": "A learned potential (OrbMol-v2), with a correction for the solvent that we fitted to DFT, searched at random for the complexes, intermediates and saddles, with protons passing directly or by way of the other molecules. It kept only paths on which the named etchant breaks the named bond, though a water may bind the centre too, and which leave the cluster's other bonds whole. So an attack by another of the molecules, on another bond or on a capping group may be faster. Most of that search ran on a quicker network that we taught to copy the potential, which then refined the lowest. All structures are closed shells, so no path by way of radicals, or of the solid's own electrons and holes, was searched.", "structures_and_vibrations": "B3LYP-D4 in PySCF, in a C-PCM continuum of water with SMD's radii (but at least 2 Å for metals), then converged the lowest candidates, followed each saddle downhill to both its ends by relaxations in short steps, and gave the vibrations, by differences of its forces. Its basis is def2-SVP on H to F, and def2-TZVP on heavier atoms without the main groups' f functions, with diffuse functions on N, chalcogens and halogens. Every structure, vibration and energy here is from DFT or beyond. ", "energies": "Final energies are single points by PySCF, in the def2-TZVPD basis with density fitting, in SMD's continuum of water at 25 °C, with SMD18's radii for Br and I and at least 2 Å for each metal. Elements past Kr have def2's scalar-relativistic core potentials, and there is no other relativity, no spin–orbit coupling and no counterpoise correction. The second continuum is C-PCM, with 1.2 times the van der Waals radii (1.32 Å for H, and at least 2.4 Å for metals) and no surface tensions. The values in a vacuum are on the same structures. There most ions with two or more negative charges don't bind their last electrons, which only the basis holds in. CCSD(T) is a composite estimate of its basis limit in a vacuum, with ωB97M-V's solvation energy added: Hartree–Fock in quadruple zeta, MP2's correlation extrapolated from triple and quadruple zeta (both by PySCF), and Psi4's DLPNO-CCSD(T) less its local MP2 in triple zeta, with its normal cut-offs, but for a tight one on pairs and looser ones on triples. The bases are jun-cc-pV(n+d)Z for H, B to F and Al to Cl, cc-pwCVnZ for the d block, and aug-cc-pwCVnZ less its highest diffuse shell for the heavier p block, with core potentials from Cu on. The d block's outer cores and the heavier p block's d shells are correlated, and other cores are frozen. On 14 small reactions of ours, the local approximation was 0.014 eV (0.6% of their mean size) from canonical CCSD(T) on average, and at most 0.04 eV (3%), and bound every complex a little too weakly.", "charges_and_bond_orders": "Charges, Wiberg's bond orders (both in intrinsic atomic orbitals) and frontier levels are ωB97M-V's in SMD. Atoms are numbered by their lines in that point's own structure, and angles are in degrees.", "free_energies": "A free energy adds to each method's energy the zero-point and thermal terms of a rigid rotor and harmonic oscillator, with Grimme's free-rotor entropy for soft modes, at 1 mol/L. Each state is the lowest arrangement that was found for it, with no symmetry number or entropy of conformers, so values are for one bond. Changes of conformer and of hydrogen bonds, the moves of protons away from an intermediate's centre or within the reactants' and products' complexes, and a metal's uptake of water are all taken to be fast.", "barriers_and_rates": "The barrier is the largest rise in free energy along the path, from the separate reactants, their complex, or any intermediate that is reached before that rise's top. B3LYP-D4, with estimated thermal terms, judges which minima off the path are so reached. But where such a minimum seemed deep enough to raise the barrier, and its way in lay within about 30 kJ/mol of that top, ωB97M-V at 25 °C settles it for all methods. Every method's barrier is along the path that is lowest by ωB97M-V, which needn't be its own lowest. Rates are Eyring's, with no tunnelling or recrossing. The continuum is that of pure water at 25 °C at every temperature, which is a rough stand-in for a hot or concentrated bath, and its own entropy is counted in the energy. Bringing molecules together costs a gas's entropy here, so a barrier from the separate reactants probably grows too fast with temperature, by roughly 15 kJ/mol in 100 K, and these rates give no reliable activation energy."}, "known_errors": "These calculations missed their check against measurements, in every method. On 31 measured rates of molecules in water, ωB97M-V's barriers are 13 kJ/mol (17%) off on average, which is over a hundredfold in rate. It orders 49 of 53 clearly different pairs of molecules' rates rightly, but its differences are about as far off as the measured ones are large. Against 19 etch rates of Si, Ge and their compounds, each taken as one site's barrier, it's 27 kJ/mol (30%) off, and orders only 16 of 21 clear pairs rightly, so it doesn't predict selectivities. Its 22 activation energies are 30 kJ/mol (51%) too low on average. No molecule tested an oxidation, fluoride's attack on Si, or any bond of Si or Ge but Si–O, and nothing tested HfO₂, ZrO₂, a low-k film or any III–V compound but AlN. For Si–Si and Si–H bonds, ωB97M-V's barriers are 4 kJ/mol (5%) off on average against five etch rates of silicon, in baths with no oxidant. In our oxidations by peroxides, ωB97M-V is on average 14 kJ/mol (about 12% of the barrier) above CCSD(T) at 100 highest saddles whose O–O is over 1.7 Å, by up to 49, but on average level with it at 292 shorter ones. So a barrier with a long O–O is probably too high, and its choice between two mechanisms with unlike O–O lengths is unreliable. The products' complex is the lowest oxidised form that was found, which may lie further steps beyond the last saddle. In our own tests, three new searches in place of the one, with an earlier and less thorough way of following them up, moved 102 barriers by 4 kJ/mol (6%) on average, 13 of them by over 10, and by at most 26. Converging and vibrating the structures again in a triple-zeta basis on every atom moved 21 smaller cases' barriers by 1.2 kJ/mol (1.4%) on average, and by at most 4. The forces leave out the grid's response. Adding it, on a finer grid, moved 34 structures' free energies by 0.3 kJ/mol on average (0.4% of a typical barrier), and by at most 3.", "separate_reactants": {"about": "The zero of every level is the cluster alone at 1 mol/L, and the etchant together with its waters at 1 mol/L, each in the continuum. That leaves out the coming together of NH₃ and H₂O₂ from a dilute bath, whose free energy is +3 kJ/mol by ωB97M-V at 1 mol/L, from three waters round each.", "cluster": {"centre": "Si2", "centre's_charge": -0.0, "centre's_neighbours": [{"atoms": "Si2–H8", "group": "H, which leaves", "length_ang": 1.491, "bond_order": 0.96, "charge": -0.09}, {"atoms": "Si2–Si1", "group": "SiH₃", "length_ang": 2.346, "bond_order": 1.0, "charge": 0.41, "angle_from_the_leaving_atom": 109}, {"atoms": "Si2–Si3", "group": "SiH₃", "length_ang": 2.346, "bond_order": 1.0, "charge": 0.41, "angle_from_the_leaving_atom": 109}, {"atoms": "Si2–Si4", "group": "SiH₃", "length_ang": 2.346, "bond_order": 1.0, "charge": 0.41, "angle_from_the_leaving_atom": 109}], "highest_filled_eV": -9.767, "lowest_empty_eV": 1.078}, "etchant_with_its_waters": {"molecules": "H₂O₂ + NH₃ + 3 H₂O", "highest_filled_eV": -10.094}}, "mechanism": "oxidation in several steps", "lowest_path_found": [{"point": "the reactants' complex", "molecules": "Si₄H₁₀ + H₂O₂ + NH₃ + 3 H₂O", "free_energy_at_25_C_kJ_per_mol": {"ωB97M-V": 33.1, "PBE0-D3(BJ)": 32.6, "r²SCAN-D4": 33.5, "LC-ωPBE-D3(BJ)": 32.6, "ωB97M-V in C-PCM": 38.7}, "energy_without_thermal_terms_by_ωB97M-V_kJ_per_mol": -18.4, "centre": "Si2", "centre's_charge": -0.0, "centre's_neighbours": [{"atoms": "Si2–H5", "group": "H, which leaves", "length_ang": 1.49, "bond_order": 0.96, "charge": -0.1}, {"atoms": "Si2–Si1", "group": "SiH₃", "length_ang": 2.347, "bond_order": 1.0, "charge": 0.4, "angle_from_the_leaving_atom": 109}, {"atoms": "Si2–Si3", "group": "SiH₃", "length_ang": 2.346, "bond_order": 1.0, "charge": 0.41, "angle_from_the_leaving_atom": 110}, {"atoms": "Si2–Si4", "group": "SiH₃", "length_ang": 2.347, "bond_order": 1.0, "charge": 0.41, "angle_from_the_leaving_atom": 109}]}, {"point": "saddle 1", "what": "Between the two ends of its descents, Si2–O6 forms.", "unstable_mode_per_cm": "66i", "that_mode_mostly_changes": ["Si2–O6"], "free_energy_at_25_C_kJ_per_mol": {"ωB97M-V": 68.6, "PBE0-D3(BJ)": 73.6, "r²SCAN-D4": 64.1, "LC-ωPBE-D3(BJ)": 75.0, "ωB97M-V in C-PCM": 74.8}, "energy_without_thermal_terms_by_ωB97M-V_kJ_per_mol": -1.1, "centre": "Si2", "centre's_charge": 0.13, "centre's_neighbours": [{"atoms": "Si2–H5", "group": "H, which leaves", "length_ang": 1.547, "bond_order": 0.81, "charge": -0.23}, {"atoms": "Si2–Si1", "group": "SiH₃", "length_ang": 2.345, "bond_order": 0.98, "charge": 0.39, "angle_from_the_leaving_atom": 97}, {"atoms": "Si2–Si3", "group": "SiH₃", "length_ang": 2.344, "bond_order": 0.98, "charge": 0.4, "angle_from_the_leaving_atom": 95}, {"atoms": "Si2–Si4", "group": "SiH₃", "length_ang": 2.347, "bond_order": 0.97, "charge": 0.39, "angle_from_the_leaving_atom": 93}, {"atoms": "Si2–O6", "group": "O(O)", "length_ang": 2.203, "bond_order": 0.19, "charge": -0.54, "hydrogen_bonds_accepted": 2, "angle_from_the_leaving_atom": 177}]}, {"point": "intermediate 1", "what": "an adduct", "molecules": "Si₄H₁₁O₂⁻ + NH₄⁺ + 3 H₂O", "free_energy_at_25_C_kJ_per_mol": {"ωB97M-V": 57.3, "PBE0-D3(BJ)": 60.5, "r²SCAN-D4": 54.1, "LC-ωPBE-D3(BJ)": 62.6, "ωB97M-V in C-PCM": 62.4}, "energy_without_thermal_terms_by_ωB97M-V_kJ_per_mol": -4.9, "centre": "Si2", "centre's_charge": 0.19, "centre's_neighbours": [{"atoms": "Si2–H5", "group": "H, which leaves", "length_ang": 1.575, "bond_order": 0.74, "charge": -0.26}, {"atoms": "Si2–Si1", "group": "SiH₃", "length_ang": 2.341, "bond_order": 0.97, "charge": 0.38, "angle_from_the_leaving_atom": 90}, {"atoms": "Si2–Si3", "group": "SiH₃", "length_ang": 2.342, "bond_order": 0.97, "charge": 0.37, "angle_from_the_leaving_atom": 90}, {"atoms": "Si2–Si4", "group": "SiH₃", "length_ang": 2.35, "bond_order": 0.95, "charge": 0.37, "angle_from_the_leaving_atom": 89}, {"atoms": "Si2–O6", "group": "O(O)", "length_ang": 2.025, "bond_order": 0.28, "charge": -0.53, "hydrogen_bonds_accepted": 2, "angle_from_the_leaving_atom": 176}]}, {"point": "saddle 2", "what": "Between the two ends of its descents, H5–O6 forms, Si2–H5 breaks and O6–O7 breaks.", "unstable_mode_per_cm": "656i", "that_mode_mostly_changes": ["H5–O6", "O6–O7"], "free_energy_at_25_C_kJ_per_mol": {"ωB97M-V": 128.3, "PBE0-D3(BJ)": 109.4, "r²SCAN-D4": 76.9, "LC-ωPBE-D3(BJ)": 151.4, "ωB97M-V in C-PCM": 129.8}, "energy_without_thermal_terms_by_ωB97M-V_kJ_per_mol": 74.7, "centre": "Si2", "centre's_charge": 0.35, "centre's_neighbours": [{"atoms": "Si2–H5", "group": "H, which leaves", "length_ang": 1.581, "bond_order": 0.61, "charge": -0.08}, {"atoms": "Si2–Si1", "group": "SiH₃", "length_ang": 2.349, "bond_order": 0.95, "charge": 0.34, "angle_from_the_leaving_atom": 123}, {"atoms": "Si2–Si3", "group": "SiH₃", "length_ang": 2.353, "bond_order": 0.95, "charge": 0.34, "angle_from_the_leaving_atom": 125}, {"atoms": "Si2–Si4", "group": "SiH₃", "length_ang": 2.411, "bond_order": 0.86, "charge": 0.28, "angle_from_the_leaving_atom": 88}, {"atoms": "Si2–O6", "group": "O(O)", "length_ang": 1.813, "bond_order": 0.45, "charge": -0.59, "hydrogen_bonds_accepted": 1, "angle_from_the_leaving_atom": 59}], "other_changing_bonds": [{"atoms": "H5–O6", "length_ang": 1.696, "bond_order": 0.22}, {"atoms": "O6–O7", "length_ang": 1.728, "bond_order": 0.68}]}, {"point": "the products' complex", "molecules": "Si₄H₉O⁻ + NH₄⁺ + 4 H₂O", "free_energy_at_25_C_kJ_per_mol": {"ωB97M-V": -376.2, "PBE0-D3(BJ)": -379.9, "r²SCAN-D4": -381.2, "LC-ωPBE-D3(BJ)": -379.5, "ωB97M-V in C-PCM": -373.1}, "energy_without_thermal_terms_by_ωB97M-V_kJ_per_mol": -436.5, "centre": "Si2", "centre's_charge": 0.56, "centre's_neighbours": [{"atoms": "Si2–H5", "group": "H(O), which leaves", "length_ang": 5.777, "bond_order": 0, "charge": 0.41}, {"atoms": "Si2–Si1", "group": "SiH₃", "length_ang": 2.36, "bond_order": 0.93, "charge": 0.32}, {"atoms": "Si2–Si3", "group": "SiH₃", "length_ang": 2.36, "bond_order": 0.93, "charge": 0.33}, {"atoms": "Si2–Si4", "group": "SiH₃", "length_ang": 2.36, "bond_order": 0.94, "charge": 0.32}, {"atoms": "Si2–O6", "group": "O", "length_ang": 1.625, "bond_order": 0.88, "charge": -1.01, "hydrogen_bonds_accepted": 3}]}], "barrier": {"at_25_C_kJ_per_mol": {"ωB97M-V": 128.3, "PBE0-D3(BJ)": 109.4, "r²SCAN-D4": 76.9, "LC-ωPBE-D3(BJ)": 151.4, "ωB97M-V in C-PCM": 129.8}, "range_over_the_methods_kJ_per_mol": 74.5, "that_range_as_percent_of_ωB97M-V's_barrier": 58, "by_ωB97M-V_it_runs": "from the separate reactants to saddle 2", "its_parts_by_ωB97M-V_kJ_per_mol": {"energy_in_a_vacuum": 81.6, "the_continuum": -6.9, "zero_point_energy": 0.2, "thermal_enthalpy": 1.5, "minus_T_times_entropy": 51.9}, "the_same_rise_by_the_structures'_B3LYP-D4_kJ_per_mol": 114.2}, "rates": [{"celsius": 25, "barrier_by_ωB97M-V_kJ_per_mol": 128.3, "log10_of_the_rate_per_second_with_1_mol_per_L_of_etchant_with_its_parts_together": {"ωB97M-V": -9.7, "PBE0-D3(BJ)": -6.4, "r²SCAN-D4": -0.7, "LC-ωPBE-D3(BJ)": -13.7, "ωB97M-V in C-PCM": -9.9}}, {"celsius": 80, "barrier_by_ωB97M-V_kJ_per_mol": 138.1, "log10_of_the_rate_per_second_with_1_mol_per_L_of_etchant_with_its_parts_together": {"ωB97M-V": -7.6, "PBE0-D3(BJ)": -4.8, "r²SCAN-D4": 0.0, "LC-ωPBE-D3(BJ)": -11.0, "ωB97M-V in C-PCM": -7.8}}], "net_reaction": {"about": "That bond's reaction with the neutral reagent, between separate molecules in the continuum with no explicit water, each at 1 mol/L but for water, which is pure. The path's own products may differ from these, as by taking up water. Against eight measured equilibria, ωB97M-V's net reactions are 28 kJ/mol (109%) too favourable for the four in which HF replaces a borate's OH, and 6 (47%) off on average for the rest.", "smiles": "OO + [SiH3][SiH]([SiH3])[SiH3] >> O + O[Si]([SiH3])([SiH3])[SiH3]", "free_energy_at_25_C_kJ_per_mol": {"ωB97M-V": -391.8, "PBE0-D3(BJ)": -385.7, "r²SCAN-D4": -387.7, "LC-ωPBE-D3(BJ)": -392.3, "CCSD(T)": -401.8, "ωB97M-V in C-PCM": -389.2}, "energy_without_thermal_terms_by_ωB97M-V_kJ_per_mol": -408.0}, "starts_in_the_search": 8339, "series": ["Si–H, with H or SiH₃ on the centre, in which what changes is the number of SiH₃ groups on the centre", "Si–H, with OH or SiH₃ on the centre, in which what changes is the number of SiH₃ groups on the centre", "Si–H, with F or SiH₃ on the centre, in which what changes is the number of SiH₃ groups on the centre", "Si–H, with SiH₃ or GeH₃ on the centre, in which what changes is the number of GeH₃ groups on the centre", "M–H with three M′H₃ groups, in which what changes is the elements M and M′", "Si–H, with SiH₃ or OSiH₃ on the centre, in which what changes is the number of OSiH₃ groups on the centre", "Si(SiH₃)₃–H with each etchant"], "structures_ang": {"the separate cluster": ["Si -0.854 -2.035 -0.219", "Si -0.554 0.232 0.304", "Si -0.176 1.452 -1.663", "Si 1.281 0.477 1.745", "H 0.366 -2.557 -0.890", "H -1.093 -2.835 1.012", "H -2.010 -2.222 -1.136", "H -1.780 0.748 0.977", "H 1.048 0.942 -2.337", "H 0.017 2.896 -1.365", "H -1.322 1.314 -2.602", "H 1.491 1.907 2.096", "H 1.077 -0.292 3.001", "H 2.510 -0.028 1.078"], "the reactants' complex": ["Si 0.078 -3.291 0.312", "Si -1.579 -1.666 -0.034", "Si -2.224 -0.708 2.009", "Si -3.446 -2.670 -1.041", "H -1.054 -0.610 -0.944", "O 2.558 0.783 0.436", "O 1.418 0.501 1.273", "N 2.051 -0.538 -1.807", "O 0.622 4.471 -0.317", "O -0.533 2.085 0.323", "O 3.105 3.428 0.069", "H -0.470 -4.388 1.152", "H 1.264 -2.718 0.999", "H 0.521 -3.870 -0.985", "H -3.196 0.396 1.791", "H -2.881 -1.749 2.844", "H -1.057 -0.176 2.758", "H -4.523 -1.672 -1.281", "H -3.080 -3.287 -2.344", "H -3.984 -3.735 -0.153", "H 3.568 3.729 0.866", "H 2.314 -1.526 -1.773", "H 2.561 -0.126 -2.593", "H 2.362 0.253 -0.433", "H 1.058 -0.504 -2.049", "H 0.436 5.152 0.348", "H 1.556 4.185 -0.145", "H 0.709 1.108 0.914", "H -0.885 1.700 -0.494", "H 2.906 2.471 0.232", "H -0.174 2.972 0.064"], "saddle 1": ["Si -0.230 -2.481 1.630", "Si 0.013 -1.992 -0.650", "Si -1.840 -1.963 -2.086", "Si 2.019 -0.969 -1.310", "H 0.498 -3.393 -1.091", "O -0.576 0.050 -0.068", "O -1.987 0.155 0.287", "N 1.362 3.279 -0.218", "O 0.770 1.368 1.761", "O -0.449 1.962 -1.874", "O -1.691 0.935 2.964", "H 0.737 -1.698 2.451", "H -1.587 -2.178 2.161", "H 0.029 -3.920 1.926", "H -3.033 -2.604 -1.459", "H -2.259 -0.614 -2.553", "H -1.538 -2.766 -3.307", "H 3.165 -1.719 -0.720", "H 2.199 0.460 -0.941", "H 2.172 -1.057 -2.792", "H -1.664 0.173 3.563", "H -1.957 0.366 1.251", "H 1.089 4.239 0.015", "H 2.333 3.274 -0.547", "H -0.129 1.602 -2.714", "H 0.304 0.808 1.058", "H 1.504 0.825 2.083", "H 0.727 2.887 -0.960", "H 1.268 2.661 0.623", "H -0.748 1.132 2.763", "H -0.503 1.176 -1.244"], "intermediate 1": ["Si 0.044 -2.505 2.445", "Si 0.108 -2.008 0.159", "Si -1.508 -2.923 -1.268", "Si 1.824 -0.661 -0.715", "H 1.022 -3.266 -0.085", "O -0.959 -0.303 0.399", "O -2.262 -0.543 1.003", "N 1.328 3.434 0.490", "O 0.086 1.505 2.065", "O 0.102 3.279 -2.025", "O -1.535 1.123 -1.805", "H -0.640 -1.523 3.333", "H -0.610 -3.827 2.673", "H 1.440 -2.643 2.957", "H -2.750 -2.117 -1.464", "H -0.922 -3.131 -2.625", "H -1.940 -4.268 -0.787", "H 1.604 0.807 -0.804", "H 2.146 -1.130 -2.095", "H 3.059 -0.863 0.099", "H -1.294 0.586 -1.000", "H -2.843 -0.641 0.228", "H 2.335 3.256 0.412", "H 0.892 3.394 -0.465", "H 0.752 3.092 -2.718", "H -0.288 0.806 1.457", "H 0.681 1.030 2.664", "H 1.187 4.364 0.898", "H 0.890 2.703 1.109", "H -1.475 0.502 -2.547", "H -0.476 2.472 -1.988"], "saddle 2": ["Si 2.882 -0.261 -1.835", "Si 0.661 0.472 -1.617", "Si -0.822 -1.245 -2.242", "Si 0.526 1.777 -3.640", "H 0.256 1.773 -0.816", "O 0.485 0.424 0.187", "O 0.717 -1.020 1.106", "N -2.096 0.438 1.320", "O -1.609 -2.410 1.345", "O -1.512 1.221 3.980", "O 0.883 -0.025 3.603", "H 3.263 -1.230 -0.763", "H 3.851 0.869 -1.761", "H 3.085 -0.940 -3.145", "H -0.761 -1.480 -3.712", "H -2.228 -0.871 -1.912", "H -0.548 -2.547 -1.574", "H 1.379 3.004 -3.575", "H 0.939 1.047 -4.879", "H -0.864 2.266 -3.893", "H 0.871 -0.379 2.671", "H 1.577 -1.307 0.755", "H -2.865 0.892 0.818", "H -1.190 0.593 0.824", "H -2.015 0.813 2.291", "H -1.612 -2.805 2.230", "H -0.696 -2.043 1.231", "H -1.372 2.173 4.096", "H -0.603 0.831 3.902", "H 1.657 0.556 3.644", "H -2.241 -0.588 1.362"], "the products' complex": ["Si 2.547 -1.595 -0.756", "Si 0.906 -1.046 0.848", "Si 2.037 -0.651 2.881", "Si -0.412 -2.978 1.165", "H 0.942 3.298 -2.960", "O 0.007 0.223 0.379", "O 0.177 3.190 -2.376", "N -0.975 0.563 -2.115", "O -3.714 0.606 -1.202", "O 1.095 2.603 0.128", "O -2.469 0.525 1.228", "H 1.929 -1.907 -2.077", "H 3.345 -2.784 -0.342", "H 3.500 -0.469 -0.974", "H 2.971 0.506 2.777", "H 1.085 -0.349 3.988", "H 2.839 -1.839 3.290", "H 0.410 -4.133 1.626", "H -1.477 -2.749 2.183", "H -1.094 -3.387 -0.096", "H -0.612 1.489 -2.417", "H 0.560 3.055 -1.470", "H -0.724 -0.155 -2.800", "H -2.007 0.602 -1.998", "H -0.548 0.342 -1.164", "H -3.344 0.589 -0.281", "H -4.176 1.455 -1.272", "H 0.682 1.695 0.274", "H 0.727 3.167 0.824", "H -2.695 -0.254 1.759", "H -1.510 0.387 0.951"]}, "run_times": ["search by a learned potential (OrbMol-v2) plus a model of solvation (31 atoms): 1,047 s on 32 vCPUs (AMD EPYC).", "convergence of saddles, with the descents to their ends, by B3LYP-D4 in C-PCM water, in PySCF, 3 runs (31 atoms): 1,063 to 2,236 s each on 8 vCPUs (AMD EPYC, Intel Xeon).", "relaxation of the lowest candidates by B3LYP-D4 in C-PCM water, in PySCF, 4 runs (31 atoms): 57 to 769 s each on 8 vCPUs (AMD EPYC, Intel Xeon).", "vibrations by B3LYP-D4 in C-PCM water, in PySCF, 5 runs (31 atoms): 690 to 1,096 s each on 32 vCPUs (AMD EPYC, Intel Xeon).", "def2-TZVPD single points in PySCF, in four functionals in SMD water, and in ωB97M-V also in C-PCM and a vacuum, 11 runs (3 to 31 atoms): 18 to 1,622 s each on 4 vCPUs (AMD EPYC, Intel Xeon).", "search by a learned potential (OrbMol-v2) plus a model of solvation, 3 runs (14 to 17 atoms): 21 to 508 s each on 16 vCPUs (AMD EPYC).", "relaxation of the lowest candidates by B3LYP-D4 in C-PCM water, in PySCF, 5 runs (3 to 17 atoms): 17 to 174 s each on 4 vCPUs (AMD EPYC).", "vibrations by B3LYP-D4 in C-PCM water, in PySCF, 3 runs (14 to 17 atoms): 98 to 131 s each on 16 vCPUs (AMD EPYC, Intel Xeon).", "search by a learned potential (OrbMol-v2) plus a model of solvation, 2 runs (3 to 4 atoms): 10 to 60 s each on 4 vCPUs (AMD EPYC).", "vibrations by B3LYP-D4 in C-PCM water, in PySCF, 2 runs (3 to 4 atoms): 7 to 13 s each on 4 vCPUs (AMD EPYC)."]}